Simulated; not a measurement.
{"formula": "CaPdF6", "space_group": "R-3", "property": "infrared spectrum", "method": {"name": "r²SCAN, from the harmonic vibrations at Γ and the Born charges", "program": "dft", "known_error": "In our tests of r²SCAN on 200 measured infrared and Raman lines of 41 crystals, half of the frequencies were within 1.6% and nine in ten within 7%, soft ones worst, but no intensity was compared with a measurement."}, "notes": ["By symmetry, the optical modes are 3Ag + 3Eg, seen in Raman spectra alone; and 4Au + 4Eu, seen in infrared spectra alone.", "The lines are at their harmonic, transverse frequencies. Stability away from Γ wasn't calculated. Intensities are areas, averaged over directions and for a mole of the formula as it's written. A relative one has the largest as 100, and is null where symmetry forbids the line. Brackets give the direction of the field that is absorbed. Only the main shares of the kinetic energy are given. A line with no motion named may still stretch bonds.", "The remaining notes are on the crystal's structure and ground state.", "In our tests on compounds of Rh, Ir, Pd, Pt or Au with oxygen or a halogen, the gap in r²SCAN was typically 30 to 50% narrower than HSE06's, which may itself be too wide."], "values": {"infrared_active_lines": 8, "strongest_line_cm-1": 578, "its_intensity_km_per_mol": 904, "total_intensity_km_per_mol": 2108, "highest_polar_longitudinal_frequency_cm-1": 662, "lines": [{"frequency_cm-1": 112, "symmetry": "Eg", "relative_intensity": null, "raman_active": true, "kinetic_energy": "F 100%", "motion": "turns PdF₆ groups"}, {"frequency_cm-1": 176, "symmetry": "Ag", "relative_intensity": null, "raman_active": true, "kinetic_energy": "F 100%", "motion": "turns PdF₆ groups"}, {"frequency_cm-1": 183, "symmetry": "Au (∥ c)", "relative_intensity": 12, "raman_active": false, "kinetic_energy": "Ca 50%, F 49%"}, {"frequency_cm-1": 183, "symmetry": "Eu (⊥ c)", "relative_intensity": 19, "raman_active": false, "kinetic_energy": "Ca 50%, F 45%"}, {"frequency_cm-1": 230, "symmetry": "Eu (⊥ c)", "relative_intensity": 6, "raman_active": false, "kinetic_energy": "F 71%, Ca 18%", "motion": "bends PdF₆ groups"}, {"frequency_cm-1": 239, "symmetry": "Ag", "relative_intensity": null, "raman_active": true, "kinetic_energy": "F 100%", "motion": "bends PdF₆ groups"}, {"frequency_cm-1": 251, "symmetry": "Eg", "relative_intensity": null, "raman_active": true, "kinetic_energy": "F 100%", "motion": "bends PdF₆ groups"}, {"frequency_cm-1": 275, "symmetry": "Au (∥ c)", "relative_intensity": 2, "raman_active": false, "kinetic_energy": "F 82%, Pd 18%", "motion": "bends PdF₆ groups"}, {"frequency_cm-1": 309, "symmetry": "Au (∥ c)", "relative_intensity": 18, "raman_active": false, "kinetic_energy": "F 57%, Ca 35%", "motion": "bends PdF₆ groups"}, {"frequency_cm-1": 324, "symmetry": "Eu (⊥ c)", "relative_intensity": 22, "raman_active": false, "kinetic_energy": "F 70%, Ca 16%", "motion": "bends PdF₆ groups"}, {"frequency_cm-1": 563, "symmetry": "Eg", "relative_intensity": null, "raman_active": true, "kinetic_energy": "F 100%", "motion": "stretches Pd–F antisymmetrically"}, {"frequency_cm-1": 578, "symmetry": "Eu (⊥ c)", "relative_intensity": 100, "raman_active": false, "kinetic_energy": "F 70%, Pd 30%", "motion": "stretches Pd–F antisymmetrically"}, {"frequency_cm-1": 587, "symmetry": "Au (∥ c)", "relative_intensity": 54, "raman_active": false, "kinetic_energy": "F 69%, Pd 31%", "motion": "stretches Pd–F antisymmetrically"}, {"frequency_cm-1": 593, "symmetry": "Ag", "relative_intensity": null, "raman_active": true, "kinetic_energy": "F 100%", "motion": "stretches Pd–F symmetrically"}]}, "structure": {"cell": {"a": 5.184, "c": 14.659}, "sites": [["Ca", "3a", 0, 0, 0], ["Pd", "3b", 0, 0, 0.5], ["F", "18f", 0.0373, 0.3653, 0.2432]], "relaxed_in": "r²SCAN", "starting_structure": "a measured one from the Crystallography Open Database"}, "ground_state": {"method": "r²SCAN", "program": "dft", "energy_above_hull_meV_per_atom": 0, "magnetic_order": "none"}, "notes_on_the_results": {"notes": ["The Born charges, as means over directions and each element's atoms, are 2.74 for Ca, 2.97 for Pd and −0.95 for F."]}, "run_times": {"this_property": ["r²SCAN DFPT Γ-point phonons, permittivity and Born charges with their ground state (8 atoms, 162 k-points, further k-points of its own for the field's response): 17 s on 16 vCPUs (AMD EPYC)."]}}